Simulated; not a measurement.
{"formula": "C5H11NO5S", "space_group": "P-1", "property": "effective masses", "method": {"name": "r²SCAN+rVV10 without spin–orbit coupling or phonons, as the bare bands' conductivity masses, averaged over each edge's carriers at 300 K", "program": "The DFT code and BoltzTraP2 26.3.1"}, "notes": ["A carrier's mass is the harmonic mean over directions.", "The distance to the next band is the least at one k-point, among the states within 0.1 eV of the edge.", "Coordinates of k are in the reciprocal axes of the conventional cell.", "The remaining notes are on the crystal's structure and ground state.", "In a crystal of molecules, the gap in r²SCAN+rVV10 was typically 35 to 45% narrower than by G₀W₀ in our tests."], "caution": "Some of these results are doubtful; see the notes after them.", "values": {"electron_mass_mₑ": 1.8, "electron_masses_by_direction_mₑ": {"at 19° from [1−1−1]": 1.1, "at 25° from a": 1.9, "at 13° from the normal to the ac plane": 5.0}, "electron_density_of_states_mass_mₑ": 2.5, "effective_density_of_conduction_states_at_300_K_per_cm3": 9.7e+19, "conduction_bottom_at": "zone-boundary point k = (0, 0.5, 0)", "distance_to_the_next_conduction_band_eV": 0.35, "hole_mass_mₑ": 3.9, "hole_masses_by_direction_mₑ": {"at 12° from [1−10]": 2.1, "at 11° from [11−1]": 4.1, "at 4° from [101]": 16}, "hole_density_of_states_mass_mₑ": 4.6, "effective_density_of_valence_states_at_300_K_per_cm3": 2.5e+20, "valence_top_at": "Γ", "distance_to_the_next_valence_band_eV": 0.01}, "structure": {"cell": {"a": 7.241, "b": 7.271, "c": 8.9, "alpha": 68.23, "beta": 90.68, "gamma": 64.94}, "sites": [["C", "2i", -0.0075, -0.0013, 0.2183], ["C", "2i", 0.1467, 0.0917, 0.2015], ["C", "2i", 0.3734, 0.9126, 0.259], ["C", "2i", 0.3998, 0.4042, 0.7856], ["C", "2i", 0.4791, 0.9833, 0.7588], ["H", "2i", 0.0199, 0.9034, 0.1433], ["H", "2i", 0.0899, 0.7071, 0.4034], ["H", "2i", 0.0962, 0.1483, 0.4185], ["H", "2i", 0.1644, 0.8619, 0.8281], ["H", "2i", 0.1198, 0.2029, 0.0715], ["H", "2i", 0.2642, 0.3731, 0.7927], ["H", "2i", 0.3191, 0.1097, 0.7028], ["H", "2i", 0.3997, 0.4864, 0.8659], ["H", "2i", 0.3993, 0.7989, 0.3889], ["H", "2i", 0.3883, 0.5133, 0.6579], ["H", "2i", 0.4914, 0.8847, 0.8891], ["O", "2i", 0.0086, 0.8619, 0.3861], ["O", "2i", 0.2276, 0.4315, 0.4084], ["O", "2i", 0.209, 0.5003, 0.1123], ["O", "2i", 0.4095, 0.7969, 0.1567], ["O", "2i", 0.4795, 0.1578, 0.3314], ["N", "2i", 0.103, 0.228, 0.2976], ["S", "2i", 0.247, 0.3509, 0.2814]], "relaxed_in": "r²SCAN+rVV10", "starting_structure": "a measured one from the Crystallography Open Database"}, "ground_state": {"method": "r²SCAN+rVV10", "program": "dft", "energy_above_hull_meV_per_atom": 253, "magnetic_order": "none"}, "notes_on_the_results": {"notes": ["The remaining notes are on the crystal's structure and ground state.", "Another structure of this formula, in space group P2_12_12_1, made of separate C₅H₁₀ON and HSO₄ groups, lies 106 meV per atom below the crystal."], "on_the_method": {"known_error": "We have no test on crystals of molecules or on bands as narrow as its holes', whose masses depend strongly on the functional, and whose real carriers often hop as small polarons."}}, "run_times": {"this_property": ["r²SCAN+rVV10 single point with band energies, 5 runs (46 atoms, 36 k-points): from 16 s (bands at 74 k-points) to 27 s (bands at 320 k-points) on 16 vCPUs (AMD EPYC), summing to 1.8 min.", "BoltzTraP2, band interpolation and Boltzmann transport (46 atoms, 4 bands, 600 irreducible k-points): 6 s on 4 vCPUs (AMD EPYC).", "Together these used 29 vCPU-minutes."]}}